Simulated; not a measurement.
{"step": "MoO2I2* + Al* → MoO2I* + AlI*", "face": "Mo(111)", "about": "Part of a network of reactions for the thermal atomic layer deposition of Mo on itself. The slab was cut from the crystal at rev-vdW-DF2's lattice (a = 3.149 Å), and is 9.7 Å thick, with its lowest 50% of atoms held. In rev-vdW-DF2 its surface energy is 8% above that of the lowest face that was tried, (110). In rev-vdW-DF2's tests of this slab with Cl, CO and an adatom, a finer k-mesh than the energies' moved an energy of adsorption by up to 0.03 eV (1.5%), a wider cell (where the site was the same) by 0.010 eV (0.6%), and more held layers by 0.06 eV (3.7%), where the percentages are of those energies' mean size.", "method": "Plane-wave PAW DFT in our DFT code. rev-vdW-DF2 made the structures and vibrations, from starts that learned potentials proposed, and r²SCAN+rVV10, optB88-vdW and RPBE are single points on those structures. optB88-vdW is close kin to rev-vdW-DF2, so their agreement shows little, and RPBE has no dispersion, so it binds large fragments too weakly. A star marks what is adsorbed. Each fragment is alone in its cell on a clean face, where a film that grows is crowded and rough. Energies are electronic, with no zero-point energy unless they say so. The slab is Mo108, with its lowest 54 atoms held, in a cell of 1.55 nm² by 25 Å, with a dipole correction. Its k-mesh is 2×2 shifted for structures and 2×2 shifted for energies, which are extrapolated from a Gaussian smearing of 0.2 eV. Each energy had a search for lower electronic states. rev-vdW-DF2's also tested for a magnet, and the other methods have spin only where it found one. Wavenumbers are with the slab held still, so by the reduced mass the stretch of a bond to one of its atoms is too low, by up to about half where that atom is much the lighter. Reactants and products are each at their lowest found, and apart, from runs that aren't among those timed here. For a metal complex that any cycle doses, a whole silane, H2, O2, O3 and N2O, that is only among the forms in which it lands from the gas. Atoms count as bonded within 1.22 times the sum of their covalent radii plus 0.1 Å, and hollows of different stacking aren't told apart.", "search": "The learned potential PET-MAD began 36 scans and 80 guesses with the bonds half made, and refined the lowest, which it also tried at 24 other places. Another learned potential climbed from 32 copies of the lowest tops. DFT tried 1 of the lowest paths, and a lower one may exist. Moves between sites and conformers are taken to be faster than the step. One calculator jumped between all these structures, which is the likely cause of any warning on its trajectory's energy.", "known_errors": ["Against 15 barriers of small molecules on Ru, Rh, Ir and NiAl, derived from measurements (three are those of functionals that match molecular beams, one of them RPBE), the mean absolute error was 0.41 eV (46% of the mean size) in rev-vdW-DF2, 0.50 (55%) in r²SCAN+rVV10, 0.35 (39%) in optB88-vdW and 0.16 (18%) in RPBE. On average rev-vdW-DF2 put the 7 from the gas 0.56 eV (77%) too low, the 5 splittings on the surface 0.29 eV (31%) too low and the 3 recombinations 0.28 eV (22%) too high. In rev-vdW-DF2, 29 differences between them of over 0.2 eV (0.87 on average) were 58% off, and 86% had the right sign. So rev-vdW-DF2 missed our pass mark (0.2 eV and 25%, with differences under 50% off and 85% right in sign). RPBE met it. Trends between faces are barely tested. No measured case had a halogen, a precursor or a large ligand, or was on Mo or a silicide.", "In all 26 whole reactions that were checked against tabulated enthalpies (of metal halides, carbonyls and RuO₄), all four methods put the way from the gaseous precursor to the film too far uphill, by a mean 1.6 to 1.9 eV a molecule (47% to 57% of the mean size). Their spread doesn't show this error, and how it's shared among the steps is unknown.", "A random 162 steps were searched again on PET-MAD alone, about three times as hard and from another seed. In rev-vdW-DF2 its top was over 0.1 eV lower (about 14% of a typical barrier) in 24, and that much higher in 11. Only 10 of the lower ones were converged saddles that lead to the products, and those were at most 0.5 eV lower.", "As a test of the program alone, VASP made r²SCAN+rVV10 single points on the same structures for 1099 steps of smaller fragments without spin. Its barriers differed from our DFT code's by a mean 0.004 eV (0.6% of their mean size), and by at most 0.03."], "outcome": "The top is a saddle that was converged on DFT's forces, with a negative curvature along its mode. DFT relaxations from its two sides gave the structures before and after it. Those could stop at 0.05 eV/Å, so either may be a shelf and no true minimum. The Mo–I distance is already 3.64 Å in the minimum before this saddle, as such a bond is stretched in the reactant too. DFT also followed that first stretch, and its top lies 0.45 eV lower in rev-vdW-DF2, though that is no converged saddle.", "top_above_the_reactants_eV": {"rev-vdW-DF2": 1.04, "r²SCAN+rVV10": 1.16, "optB88-vdW": 1.06, "RPBE": 0.97, "range": "0.19 eV, 18% of their mean size (0.12 eV without RPBE)"}, "reaction_energy_eV": {"rev-vdW-DF2": 0.55, "r²SCAN+rVV10": 0.63, "optB88-vdW": 0.52, "RPBE": 0.32, "range": "0.31 eV, 61% of their mean size (0.11 eV without RPBE)", "signs": "agree"}, "rates": {"about": "By transition-state theory, at kT/h over the highest in free energy of the top and the two sides, with no tunnelling, diffusion or count of equivalent paths. Where two fragments meet, a constant is per site, and is to be multiplied by both coverages. The adsorbate's atoms vibrate harmonically on a rigid slab, with imaginary modes and those under 50 cm⁻¹ raised to that, which understates the entropy of what is loosely bound.", "°C": [200, 300, 400], "forward": {"rev-vdW-DF2_zero_point_change_to_the_top_eV": -0.02, "rev-vdW-DF2_prefactor_over_the_top_at_300_°C_per_s": "4.1e+12", "log10_rate_constant_per_s": {"rev-vdW-DF2": [1.7, 3.7, 5.0], "r²SCAN+rVV10": [0.4, 2.5, 4.1], "optB88-vdW": [1.5, 3.5, 4.8], "RPBE": [2.5, 4.3, 5.5], "range": [2.1, 1.8, 1.4], "range_without_RPBE": [1.3, 1.2, 0.9]}}, "backward": {"rev-vdW-DF2_zero_point_change_to_the_top_eV": -0.02, "rev-vdW-DF2_prefactor_over_the_top_at_300_°C_per_s": "3.6e+12", "log10_rate_constant_per_s": {"rev-vdW-DF2": [7.5, 8.4, 9.1], "r²SCAN+rVV10": [7.0, 8.0, 8.7], "optB88-vdW": [6.9, 7.9, 8.6], "RPBE": [5.8, 7.0, 7.9], "range": [1.7, 1.4, 1.2], "range_without_RPBE": [0.6, 0.5, 0.5]}}}, "in_rev-vdW-DF2": {"apart": {"MoO2I2*": "Mo to 7 Mo; I to 1 Mo; I to 3 Mo; O to 2 Mo (×2)", "Al*": "Al to 7 Mo", "AlI*": "Al to 7 Mo; I to 1 Mo", "MoO2I*": "Mo to 7 Mo; I to 1 Mo; O to 2 Mo (×2)"}, "along_the_path": {"before": {"eV_against_the_top_on_the_structures_mesh": -0.46, "parting_Mo1–I2_Å": 3.64, "forming_I2–Al6_Å": 3.77, "bonded": "Mo to 7 Mo; I to 3 Mo (×2); O to 2 Mo; O to 1 Mo; Al to 7 Mo"}, "top": {"eV_against_the_top_on_the_structures_mesh": 0.0, "parting_Mo1–I2_Å": 4.19, "forming_I2–Al6_Å": 2.88, "bonded": "Mo to 7 Mo; I to 1 Mo; I to 3 Mo; O to 2 Mo; O to 1 Mo; Al to 7 Mo"}, "after": {"eV_against_the_top_on_the_structures_mesh": -0.05, "parting_Mo1–I2_Å": 4.9, "forming_I2–Al6_Å": 2.74, "bonded": "Mo to 7 Mo; I to 1 Mo; I to 3 Mo; O to 2 Mo; O to 1 Mo; Al to 7 Mo"}}, "at_the_top": {"bonds_to_the_slab_Å": {"Mo1–Mo(s)": [2.52, 2.67, 2.77, 2.83, 2.98, 3.08, 3.17], "I2–Mo(s)": [2.8], "I3–Mo(s)": [2.84, 2.93, 3.26], "O4–Mo(s)": [2.0, 2.1], "O5–Mo(s)": [1.9], "Al6–Mo(s)": [2.64, 2.66, 2.78, 2.86, 2.95, 3.04, 3.18]}, "own_bonds_Å": {"Mo1–I3": 3.02, "Mo1–O4": 2.06, "Mo1–O5": 1.97, "I2–Al6": 2.88}, "bader_charge_e": -1.42, "bader_charges_e": {"Mo1": 0.83, "I2": -0.5, "I3": -0.42, "O4": -1.05, "O5": -0.97, "Al6": 0.69}, "work_function_eV": {"clean": 4.27, "with_it": 4.48}, "d_band_centre_of_the_bonded_atoms_when_clean_eV": -0.17, "largest_move_of_a_slab_atom_Å": 0.24, "wavenumbers_cm-1": "28i 42 46 52 107 110 118 124 165 190 200 211 271 295 354 399 510 615", "structure_Å": "Mo1 0.00 0.00 0.99; I2 3.47 -1.76 2.53; I3 0.59 2.74 2.10; O4 -2.04 -0.15 1.22; O5 0.07 -1.73 1.93; Al6 2.34 -3.93 1.02; Mo(s) 0.04 0.04 -1.53; Mo(s) -2.21 -1.21 -0.59; Mo(s) 2.31 -1.22 -0.64; Mo(s) 0.04 2.69 -0.68; Mo(s) 0.07 -2.55 0.23; Mo(s) -2.24 1.47 0.06; Mo(s) 2.27 1.34 0.15; Mo(s) 4.60 -2.45 0.07; Mo(s) 0.06 5.25 0.07; Mo(s) 2.27 -3.76 -1.61; Mo(s) 0.08 -5.09 -0.66; Mo(s) 4.51 -5.03 -0.66; Mo(s) 2.32 -6.40 0.03"}}, "notes": ["Whatever has over nine atoms other than H, or touched its own image, is in a wider cell than the rest. Each energy is taken against its own cell's clean slab."], "doubts": ["Some of these results are doubtful; see the notes after them."], "notes_on_the_results": {"doubts": ["MoO2I2* is 0.21 eV higher in rev-vdW-DF2 in the lowest pose found with no bond past the usual limit.", "MoO2I* has a pose 0.33 eV lower in rev-vdW-DF2 that counts as broken, though its Mo–I distance is only 3.57 Å, so its energy depends on where a bond is taken to end."]}, "run_times": ["a search for a fragment's poses with the learned potential PET-MAD (113 atoms): 1,087 s on 16 vCPUs (AMD EPYC).", "a search for a step's saddles with the learned potential PET-MAD (114 atoms): 2,000 s on 16 vCPUs (AMD EPYC).", "rev-vdW-DF2 search for a saddle and its ends in our DFT code, with the learned potential PET-MAD choosing the steps, 2 runs (114 atoms): 953 to 1,695 s each on 16 vCPUs (Intel Xeon).", "rev-vdW-DF2 relaxation of a slab in our DFT code (108 atoms): 110 s on 16 vCPUs (AMD EPYC).", "rev-vdW-DF2 single point on a slab in our DFT code, with a search for lower electronic states, 3 runs (108 to 114 atoms): 103 to 1,193 s each on 16 vCPUs (AMD EPYC, Intel Xeon).", "r²SCAN+rVV10 single point on a slab in our DFT code, with a search for lower electronic states, 2 runs (108 to 114 atoms): 381 to 420 s each on 16 vCPUs (Intel Xeon).", "optB88-vdW single point on a slab in our DFT code, with a search for lower electronic states, 2 runs (108 to 114 atoms): 67 to 125 s each on 16 vCPUs (Intel Xeon).", "RPBE single point on a slab in our DFT code, with a search for lower electronic states, 2 runs (108 to 114 atoms): 47 to 74 s each on 16 vCPUs (AMD EPYC).", "searches for saddles and their ends with a learned potential, and not DFT (114 atoms): 40 s on one shared H100.", "rev-vdW-DF2 force constants of an adsorbate by finite differences in our DFT code (114 atoms): 1,166 s on 16 vCPUs (AMD EPYC)."]}